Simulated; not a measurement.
{"formula": "CsBiCr2O8", "space_group": "P-3", "property": "orbital make-up of the electronic states", "method": {"name": "r²SCAN, with Löwdin's projections of the states", "program": "our DFT code", "known_error": "In our tests on 61 crystals, our DFT code and VASP agreed within 0.05 eV on a centre and 1 point on a share nine times in ten, but another choice of orbitals often changes a share by 10 to 60% of itself, and typically moves a centre by 0.1 eV, or by 0.3 for an early metal's d and 0.7 for a metal's p."}, "notes": ["Our DFT code projects the states on free atoms' orbitals, made orthogonal by Löwdin's method, and our own script averages over energy, so counts and shares are approximate.", "A shell's centre is the mean energy of the middle 80% of its filled states, over all its element's atoms, and its marks are the means around their 10% and 90% points. Its count includes its share of the bonds, so a formally empty shell has one too.", "What a shell has below the lowest energy that is counted, as in the 2s bands of N, O and F, is left out, so its count can be short.", "Energies are from the valence-band top, and states are counted down to −12 eV, or −17 for Cs 5p and Bi 6s. A shell may have gaps between its marks, so its centre is a mean and needn't be a level. Weight in a distant band can pull a mark far out, and the centre too.", "The shares of the highest filled and the lowest empty state are means over any states that are degenerate with them. Those within 0.3 eV can differ, since a flatter band nearby can outweigh that state.", "The rest of the states lies in shells that aren't named, such as most elements' outer s, or in no orbital, as between the atoms. Most metals' empty p shells aren't projected on, so their neighbours' counts and shares take in part of that weight.", "The empty d shell of Cs isn't projected on, so the other atoms' shares take in part of that weight.", "These states are calculated without spin–orbit coupling, which would split Bi 6p and Cs 5p.", "The remaining notes are on the crystal's structure and ground state.", "With spin–orbit coupling a gap in r²SCAN is usually too narrow, so it needn't be nearer the real one than the gap without."], "structure": {"cell": {"a": 5.501, "c": 8.596}, "sites": [["Cs", "1a", 0, 0, 0], ["Bi", "1b", 0, 0, 0.5], ["Cr", "2d", "1/3", "2/3", 0.2702], ["O", "2d", "1/3", "2/3", 0.0842], ["O", "6g", 0.0758, 0.3601, 0.3324]], "relaxed_in": "r²SCAN", "starting_structure": "a calculated one from the Alexandria database"}, "values": {"filled_shells": {"Cs 5p": {"electrons_per_atom": 6.0, "centre_eV": -6.0, "lower_mark_eV": -6.1, "upper_mark_eV": -5.0}, "Bi 6s": {"electrons_per_atom": 1.7, "centre_eV": -7.6, "lower_mark_eV": -9.3, "upper_mark_eV": -0.3}, "Bi 6p": {"electrons_per_atom": 1.1, "centre_eV": -4.38, "lower_mark_eV": -5.0, "upper_mark_eV": -2.0}, "Cr 3d": {"electrons_per_atom": 3.9, "centre_eV": -3.91, "lower_mark_eV": -4.9, "upper_mark_eV": -2.9}, "O 2p": {"electrons_per_atom": 4.7, "centre_eV": -2.41, "lower_mark_eV": -4.5, "upper_mark_eV": -0.8}}, "shares_within_0.3_eV_of_the_valence_band_top_percent": {"O 2p": 76, "Bi 6s": 14, "Cr 3d": 6, "the rest": 4}, "shares_within_0.3_eV_of_the_conduction_band_bottom_percent": {"Cr 3d": 53, "O 2p": 32, "Bi 6p": 8, "the rest": 7}, "shares_of_the_highest_filled_state_percent": {"O 2p": 74, "Bi 6s": 16, "Cr 3d": 3, "the rest": 6}, "shares_of_the_lowest_empty_state_percent": {"Cr 3d": 54, "O 2p": 28, "Bi 6p": 11, "the rest": 7}}, "ground_state": {"method": "r²SCAN", "program": "our DFT code", "energy_above_hull_meV_per_atom": 0, "magnetic_order": "none"}, "notes_on_the_results": {"notes": ["The highest energy at which Cs 5p holds most of the states is −5.93 eV, and the next band begins 0.80 eV above that.", "The remaining notes are on the crystal's structure and ground state.", "Without spin–orbit coupling, a wide gap in r²SCAN of an oxide of Bi is typically within about 10% of the measured edge of absorption."]}, "run_times": {"this_property": ["Our DFT code, r²SCAN single point with density of states (12 atoms, 108 k-points, 1,008-point k-mesh for the density of states): 22 s on 16 vCPUs (Intel Xeon)."]}}